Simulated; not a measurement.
{"material": "Sn in Ru", "family": "solutes and basal stacking faults in ruthenium and titanium", "design": {"metal": "Ru", "solute": "Sn"}, "subject": "A solute's effect on the basal stacking fault I₂ of an hcp metal", "method": "The DFT code: r²SCAN with PAW at 420 eV and Gaussian smearing of 0.2 eV, extrapolated to none. Periodic stacks of six basal layers of four atoms, with and without the intrinsic fault I₂, have their atoms relaxed in a fixed cell, on a mesh of 17×17×6 k-points in Ru and 15×15×6 in Ti. A solute's volume comes from the stress in a crystal of 96 atoms, which the learned potential PET-OMat (for Ru) or PET-MAD (for Ti) relaxes first. V, Cr, Mn, Fe and Co are given a starting spin. If that potential finds that a rattle lowers any stack with the solute, all four start from its rattled minima, on a coarser mesh.", "check_against_measurements": {"summary": "No measured slope was found for any hcp metal, so the checks are on others. Five solutes' slopes in Cu and Ag were off by 60% of their size, and the ratio between two pure fcc metals' faults by about 30%. A sixth slope, of Mg in Al (Kritzinger 1967), whose measured change is within its own error, was missed by 36 mJ/m² for each at.%. The one hcp metal with a measured fault, Co, came out with the wrong sign (−75 mJ/m², against 27, Korner 1983), and so isn't offered.", "properties": {"slope of the stacking-fault energy": {"bar": "unchecked", "least_change_taken_as_resolved": "20 mJ/m² per at.%"}}}, "limits": "All is at 0 K. The solute takes the place of a metal atom and lies at random, so it doesn't gather at the fault, and whether it would dissolve or precipitate isn't tested. Each solute has six images of itself two bond lengths away in its layer, with their spins parallel, and the slope is that between 0 and 4.2 at.%. A solute with spin starts from one state in each cell, and no lower one is sought.", "values": [{"property": "volume that one dissolved atom adds", "value": 5.986, "unit": "Å³"}, {"property": "stacking-fault energy of the pure metal", "value": 702.062, "unit": "mJ/m²"}, {"property": "slope of the stacking-fault energy", "value": -42.676, "unit": "mJ/m² per at.%"}], "report": "Ru is hcp here, with a = 2.704 Å, c = 4.262 Å and a bulk modulus of 339 GPa.\nIn the grain, Sn (in place of one Ru, 12 neighbours at 2.72–2.76 Å and the next at 3.78) changes the volume by +5.99 Å³, or +44% of one Ru atom's. The learned potential PET-OMat relaxed that cell, and r²SCAN relaxed it further.\nAt 0 K, the intrinsic stacking fault of pure Ru costs 702.1 mJ/m². With Sn as a quarter of the first, second or third layer from the fault, it costs 337.8, 510.2 or 724.7. Their mean, 524.2, stands for a random solution of 4.2 at.%, at that solution's own volume, so each at.% changes the fault's energy by -42.68 mJ/m².", "cells": [{"cell": "clean grain", "k_mesh": [5, 5, 5], "energy_eV": -565507.420461315, "stress_GPa": [[-0.1759, 0.0, -0.0], [0.0, -0.1759, -0.0], [-0.0, -0.0, -0.1115]], "total_site_moment_bohr_magnetons": 0.0, "start_made_by": "the ideal lattice", "start_angstrom": {"symbols": ["Ru", "Ru", "Ru", "Ru", "Ru", "Ru", "Ru", "Ru", "Ru", "Ru", "Ru", "Ru", "Ru", "Ru", "Ru", "Ru", "Ru", "Ru", "Ru", "Ru", "Ru", "Ru", "Ru", "Ru", "Ru", "Ru", "Ru", "Ru", "Ru", "Ru", "Ru", "Ru", "Ru", "Ru", "Ru", "Ru", "Ru", "Ru", "Ru", "Ru", "Ru", "Ru", "Ru", "Ru", "Ru", "Ru", "Ru", "Ru", "Ru", "Ru", "Ru", "Ru", "Ru", "Ru", "Ru", "Ru", "Ru", "Ru", "Ru", "Ru", "Ru", "Ru", "Ru", "Ru", "Ru", "Ru", "Ru", "Ru", "Ru", "Ru", "Ru", "Ru", "Ru", "Ru", "Ru", "Ru", "Ru", "Ru", "Ru", "Ru", "Ru", "Ru", "Ru", "Ru", "Ru", "Ru", "Ru", "Ru", "Ru", "Ru", "Ru", "Ru", "Ru", "Ru", "Ru", "Ru"], "cell": [[10.8148, 0.0, 0.0], [-5.4074, 9.365892, 0.0], [0.0, 0.0, 12.7848]], "positions": [[0.0, 0.0, 0.0], [0.0, 1.560982, 2.1308], [0.0, 0.0, 4.2616], [0.0, 1.560982, 6.3924], [0.0, 0.0, 8.5232], [0.0, 1.560982, 10.654], [-1.35185, 2.341473, 0.0], [-1.35185, 3.902455, 2.1308], [-1.35185, 2.341473, 4.2616], [-1.35185, 3.902455, 6.3924], [-1.35185, 2.341473, 8.5232], [-1.35185, 3.902455, 10.654], [-2.7037, 4.682946, 0.0], [-2.7037, 6.243928, 2.1308], [-2.7037, 4.682946, 4.2616], [-2.7037, 6.243928, 6.3924], [-2.7037, 4.682946, 8.5232], [-2.7037, 6.243928, 10.654], [-4.05555, 7.024419, 0.0], [-4.05555, 8.585401, 2.1308], [-4.05555, 7.024419, 4.2616], [-4.05555, 8.585401, 6.3924], [-4.05555, 7.024419, 8.5232], [-4.05555, 8.585401, 10.654], [2.7037, 0.0, 0.0], [2.7037, 1.560982, 2.1308], [2.7037, 0.0, 4.2616], [2.7037, 1.560982, 6.3924], [2.7037, 0.0, 8.5232], [2.7037, 1.560982, 10.654], [1.35185, 2.341473, 0.0], [1.35185, 3.902455, 2.1308], [1.35185, 2.341473, 4.2616], [1.35185, 3.902455, 6.3924], [1.35185, 2.341473, 8.5232], [1.35185, 3.902455, 10.654], [0.0, 4.682946, 0.0], [0.0, 6.243928, 2.1308], [0.0, 4.682946, 4.2616], [0.0, 6.243928, 6.3924], [0.0, 4.682946, 8.5232], [0.0, 6.243928, 10.654], [-1.35185, 7.024419, 0.0], [-1.35185, 8.585401, 2.1308], [-1.35185, 7.024419, 4.2616], [-1.35185, 8.585401, 6.3924], [-1.35185, 7.024419, 8.5232], [-1.35185, 8.585401, 10.654], [5.4074, 0.0, 0.0], [5.4074, 1.560982, 2.1308], [5.4074, 0.0, 4.2616], [5.4074, 1.560982, 6.3924], [5.4074, 0.0, 8.5232], [5.4074, 1.560982, 10.654], [4.05555, 2.341473, 0.0], [4.05555, 3.902455, 2.1308], [4.05555, 2.341473, 4.2616], [4.05555, 3.902455, 6.3924], [4.05555, 2.341473, 8.5232], [4.05555, 3.902455, 10.654], [2.7037, 4.682946, 0.0], [2.7037, 6.243928, 2.1308], [2.7037, 4.682946, 4.2616], [2.7037, 6.243928, 6.3924], [2.7037, 4.682946, 8.5232], [2.7037, 6.243928, 10.654], [1.35185, 7.024419, 0.0], [1.35185, 8.585401, 2.1308], [1.35185, 7.024419, 4.2616], [1.35185, 8.585401, 6.3924], [1.35185, 7.024419, 8.5232], [1.35185, 8.585401, 10.654], [8.1111, 0.0, 0.0], [8.1111, 1.560982, 2.1308], [8.1111, 0.0, 4.2616], [8.1111, 1.560982, 6.3924], [8.1111, 0.0, 8.5232], [8.1111, 1.560982, 10.654], [6.75925, 2.341473, 0.0], [6.75925, 3.902455, 2.1308], [6.75925, 2.341473, 4.2616], [6.75925, 3.902455, 6.3924], [6.75925, 2.341473, 8.5232], [6.75925, 3.902455, 10.654], [5.4074, 4.682946, 0.0], [5.4074, 6.243928, 2.1308], [5.4074, 4.682946, 4.2616], [5.4074, 6.243928, 6.3924], [5.4074, 4.682946, 8.5232], [5.4074, 6.243928, 10.654], [4.05555, 7.024419, 0.0], [4.05555, 8.585401, 2.1308], [4.05555, 7.024419, 4.2616], [4.05555, 8.585401, 6.3924], [4.05555, 7.024419, 8.5232], [4.05555, 8.585401, 10.654]]}, "relaxed_by_dft_angstrom": {"symbols": ["Ru", "Ru", "Ru", "Ru", "Ru", "Ru", "Ru", "Ru", "Ru", "Ru", "Ru", "Ru", "Ru", "Ru", "Ru", "Ru", "Ru", "Ru", "Ru", "Ru", "Ru", "Ru", "Ru", "Ru", "Ru", "Ru", "Ru", "Ru", "Ru", "Ru", "Ru", "Ru", "Ru", "Ru", "Ru", "Ru", "Ru", "Ru", "Ru", "Ru", "Ru", "Ru", "Ru", "Ru", "Ru", "Ru", "Ru", "Ru", "Ru", "Ru", "Ru", "Ru", "Ru", "Ru", "Ru", "Ru", "Ru", "Ru", "Ru", "Ru", "Ru", "Ru", "Ru", "Ru", "Ru", "Ru", "Ru", "Ru", "Ru", "Ru", "Ru", "Ru", "Ru", "Ru", "Ru", "Ru", "Ru", "Ru", "Ru", "Ru", "Ru", "Ru", "Ru", "Ru", "Ru", "Ru", "Ru", "Ru", "Ru", "Ru", "Ru", "Ru", "Ru", "Ru", "Ru", "Ru"], "cell": [[10.8148, 0.0, 0.0], [-5.4074, 9.365892, 0.0], [0.0, 0.0, 12.7848]], "positions": [[-0.0, -0.0, -0.0], [0.0, 1.560982, 2.1308], [-0.0, -0.0, 4.2616], [0.0, 1.560982, 6.3924], [-0.0, -0.0, 8.5232], [0.0, 1.560982, 10.654], [-1.35185, 2.341473, -0.0], [-1.35185, 3.902455, 2.1308], [-1.35185, 2.341473, 4.2616], [-1.35185, 3.902455, 6.3924], [-1.35185, 2.341473, 8.5232], [-1.35185, 3.902455, 10.654], [-2.7037, 4.682946, -0.0], [-2.7037, 6.243928, 2.1308], [-2.7037, 4.682946, 4.2616], [-2.7037, 6.243928, 6.3924], [-2.7037, 4.682946, 8.5232], [-2.7037, 6.243928, 10.654], [-4.05555, 7.024419, -0.0], [-4.05555, 8.585401, 2.1308], [-4.05555, 7.024419, 4.2616], [-4.05555, 8.585401, 6.3924], [-4.05555, 7.024419, 8.5232], [-4.05555, 8.585401, 10.654], [2.7037, -0.0, -0.0], [2.7037, 1.560982, 2.1308], [2.7037, -0.0, 4.2616], [2.7037, 1.560982, 6.3924], [2.7037, -0.0, 8.5232], [2.7037, 1.560982, 10.654], [1.35185, 2.341473, -0.0], [1.35185, 3.902455, 2.1308], [1.35185, 2.341473, 4.2616], [1.35185, 3.902455, 6.3924], [1.35185, 2.341473, 8.5232], [1.35185, 3.902455, 10.654], [-0.0, 4.682946, -0.0], [0.0, 6.243928, 2.1308], [-0.0, 4.682946, 4.2616], [0.0, 6.243928, 6.3924], [-0.0, 4.682946, 8.5232], [0.0, 6.243928, 10.654], [-1.35185, 7.024419, -0.0], [-1.35185, 8.585401, 2.1308], [-1.35185, 7.024419, 4.2616], [-1.35185, 8.585401, 6.3924], [-1.35185, 7.024419, 8.5232], [-1.35185, 8.585401, 10.654], [5.4074, -0.0, -0.0], [5.4074, 1.560982, 2.1308], [5.4074, -0.0, 4.2616], [5.4074, 1.560982, 6.3924], [5.4074, -0.0, 8.5232], [5.4074, 1.560982, 10.654], [4.05555, 2.341473, -0.0], [4.05555, 3.902455, 2.1308], [4.05555, 2.341473, 4.2616], [4.05555, 3.902455, 6.3924], [4.05555, 2.341473, 8.5232], [4.05555, 3.902455, 10.654], [2.7037, 4.682946, -0.0], [2.7037, 6.243928, 2.1308], [2.7037, 4.682946, 4.2616], [2.7037, 6.243928, 6.3924], [2.7037, 4.682946, 8.5232], [2.7037, 6.243928, 10.654], [1.35185, 7.024419, -0.0], [1.35185, 8.585401, 2.1308], [1.35185, 7.024419, 4.2616], [1.35185, 8.585401, 6.3924], [1.35185, 7.024419, 8.5232], [1.35185, 8.585401, 10.654], [8.1111, -0.0, -0.0], [8.1111, 1.560982, 2.1308], [8.1111, -0.0, 4.2616], [8.1111, 1.560982, 6.3924], [8.1111, -0.0, 8.5232], [8.1111, 1.560982, 10.654], [6.75925, 2.341473, -0.0], [6.75925, 3.902455, 2.1308], [6.75925, 2.341473, 4.2616], [6.75925, 3.902455, 6.3924], [6.75925, 2.341473, 8.5232], [6.75925, 3.902455, 10.654], [5.4074, 4.682946, -0.0], [5.4074, 6.243928, 2.1308], [5.4074, 4.682946, 4.2616], [5.4074, 6.243928, 6.3924], [5.4074, 4.682946, 8.5232], [5.4074, 6.243928, 10.654], [4.05555, 7.024419, -0.0], [4.05555, 8.585401, 2.1308], [4.05555, 7.024419, 4.2616], [4.05555, 8.585401, 6.3924], [4.05555, 7.024419, 8.5232], [4.05555, 8.585401, 10.654]]}}, {"cell": "grain with one Sn", "site": "in place of one Ru, 12 neighbours at 2.72–2.76 Å and the next at 3.78", "energy_from_the_grain_eV": 0.0, "k_mesh": [5, 5, 5], "energy_eV": -565654.6091178359, "stress_GPa": [[-1.5321, -0.0, -0.0], [-0.0, -1.5321, -0.0], [-0.0, -0.0, -2.0984]], "total_site_moment_bohr_magnetons": 0.0, "start_made_by": "relaxation in the learned potential PET-OMat", "start_angstrom": {"symbols": ["Sn", "Ru", "Ru", "Ru", "Ru", "Ru", "Ru", "Ru", "Ru", "Ru", "Ru", "Ru", "Ru", "Ru", "Ru", "Ru", "Ru", "Ru", "Ru", "Ru", "Ru", "Ru", "Ru", "Ru", "Ru", "Ru", "Ru", "Ru", "Ru", "Ru", "Ru", "Ru", "Ru", "Ru", "Ru", "Ru", "Ru", "Ru", "Ru", "Ru", "Ru", "Ru", "Ru", "Ru", "Ru", "Ru", "Ru", "Ru", "Ru", "Ru", "Ru", "Ru", "Ru", "Ru", "Ru", "Ru", "Ru", "Ru", "Ru", "Ru", "Ru", "Ru", "Ru", "Ru", "Ru", "Ru", "Ru", "Ru", "Ru", "Ru", "Ru", "Ru", "Ru", "Ru", "Ru", "Ru", "Ru", "Ru", "Ru", "Ru", "Ru", "Ru", "Ru", "Ru", "Ru", "Ru", "Ru", "Ru", "Ru", "Ru", "Ru", "Ru", "Ru", "Ru", "Ru", "Ru"], "cell": [[10.8148, 0.0, 0.0], [-5.4074, 9.365892, 0.0], [0.0, 0.0, 12.7848]], "positions": [[0.000944, 0.003896, 0.004883], [0.000944, 1.599874, 2.199349], [0.000944, 0.003896, 4.26214], [0.000944, 1.562802, 6.397283], [0.000944, 0.003896, 8.532426], [0.000944, 1.599874, 10.595217], [-1.391532, 2.392808, 0.004883], [-1.352402, 3.909155, 2.146249], [-1.359154, 2.351355, 4.281203], [-1.351024, 3.910773, 6.397283], [-1.359154, 2.351355, 8.513363], [-1.352402, 3.909155, 10.648317], [-2.694211, 4.691776, 0.004883], [-2.701076, 6.245127, 2.146249], [-2.703101, 4.686643, 4.269398], [-2.698985, 6.245511, 6.397283], [-2.703101, 4.686643, 8.525168], [-2.701076, 6.245127, 10.648317], [-4.033836, 6.969413, 0.004883], [-4.024299, 8.5718, 2.199349], [-4.053547, 7.018179, 4.281203], [-4.056404, 8.590335, 6.397283], [-4.053547, 7.018179, 8.513363], [-4.024299, 8.5718, 10.595217], [2.76604, 0.01536, 0.004883], [2.702473, 1.563625, 2.140567], [2.713952, 0.008047, 4.281203], [2.706223, 1.56579, 6.397283], [2.713952, 0.008047, 8.513363], [2.702473, 1.563625, 10.653999], [1.39342, 2.392808, 0.004883], [1.354291, 3.909155, 2.146249], [1.361043, 2.351355, 4.281203], [1.352912, 3.910773, 6.397283], [1.361043, 2.351355, 8.513363], [1.354291, 3.909155, 10.648317], [0.000944, 4.680724, 0.004883], [0.000944, 6.247824, 2.135184], [0.000944, 4.690307, 4.268172], [0.000944, 6.247824, 6.397283], [0.000944, 4.690307, 8.526394], [0.000944, 6.247824, 10.659382], [-1.356205, 7.031375, 0.004883], [-1.34773, 8.589192, 2.146249], [-1.347906, 7.026583, 4.268172], [-1.347017, 8.587189, 6.397283], [-1.347906, 7.026583, 8.526394], [-1.34773, 8.589192, 10.648317], [5.408344, -0.005971, 0.004883], [5.408344, 1.565747, 2.139002], [5.408344, 0.004295, 4.269398], [5.408344, 1.566966, 6.397283], [5.408344, 0.004295, 8.525168], [5.408344, 1.565747, 10.655564], [4.054602, 2.344277, 0.004883], [4.057246, 3.905917, 2.139002], [4.055277, 2.344667, 4.266668], [4.058302, 3.905307, 6.397283], [4.055277, 2.344667, 8.527898], [4.057246, 3.905917, 10.655564], [2.696099, 4.691776, 0.004883], [2.702964, 6.245127, 2.146249], [2.704989, 4.686643, 4.269398], [2.700874, 6.245511, 6.397283], [2.704989, 4.686643, 8.525168], [2.702964, 6.245127, 10.648317], [1.358093, 7.031375, 0.004883], [1.349618, 8.589192, 2.146249], [1.349794, 7.026583, 4.268172], [1.348906, 8.587189, 6.397283], [1.349794, 7.026583, 8.526394], [1.349618, 8.589192, 10.648317], [8.050648, 0.01536, 0.004883], [8.114215, 1.563625, 2.140567], [8.102737, 0.008047, 4.281203], [8.110466, 1.56579, 6.397283], [8.102737, 0.008047, 8.513363], [8.114215, 1.563625, 10.653999], [6.762086, 2.344277, 0.004883], [6.759442, 3.905917, 2.139002], [6.761412, 2.344667, 4.266668], [6.758386, 3.905307, 6.397283], [6.761412, 2.344667, 8.527898], [6.759442, 3.905917, 10.655564], [5.408344, 4.689027, 0.004883], [5.408344, 6.250331, 2.140567], [5.408344, 4.688248, 4.266668], [5.408344, 6.246002, 6.397283], [5.408344, 4.688248, 8.527898], [5.408344, 6.250331, 10.653999], [4.035724, 6.969413, 0.004883], [4.026187, 8.5718, 2.199349], [4.055435, 7.018179, 4.281203], [4.058292, 8.590335, 6.397283], [4.055435, 7.018179, 8.513363], [4.026187, 8.5718, 10.595217]]}, "relaxed_by_dft_angstrom": {"symbols": ["Sn", "Ru", "Ru", "Ru", "Ru", "Ru", "Ru", "Ru", "Ru", "Ru", "Ru", "Ru", "Ru", "Ru", "Ru", "Ru", "Ru", "Ru", "Ru", "Ru", "Ru", "Ru", "Ru", "Ru", "Ru", "Ru", "Ru", "Ru", "Ru", "Ru", "Ru", "Ru", "Ru", "Ru", "Ru", "Ru", "Ru", "Ru", "Ru", "Ru", "Ru", "Ru", "Ru", "Ru", "Ru", "Ru", "Ru", "Ru", "Ru", "Ru", "Ru", "Ru", "Ru", "Ru", "Ru", "Ru", "Ru", "Ru", "Ru", "Ru", "Ru", "Ru", "Ru", "Ru", "Ru", "Ru", "Ru", "Ru", "Ru", "Ru", "Ru", "Ru", "Ru", "Ru", "Ru", "Ru", "Ru", "Ru", "Ru", "Ru", "Ru", "Ru", "Ru", "Ru", "Ru", "Ru", "Ru", "Ru", "Ru", "Ru", "Ru", "Ru", "Ru", "Ru", "Ru", "Ru"], "cell": [[10.8148, 0.0, 0.0], [-5.4074, 9.365892, 0.0], [0.0, 0.0, 12.7848]], "positions": [[0.000944, 0.003896, 0.004883], [0.000944, 1.600126, 2.203256], [0.000944, 0.003896, 4.267347], [0.000944, 1.566031, 6.397283], [0.000944, 0.003896, 8.527219], [0.000944, 1.600126, 10.59131], [-1.389479, 2.392391, 0.004883], [-1.353791, 3.907359, 2.145452], [-1.361426, 2.352826, 4.280232], [-1.352488, 3.910667, 6.397283], [-1.361426, 2.352826, 8.514334], [-1.353791, 3.907359, 10.649114], [-2.69615, 4.690656, 0.004883], [-2.703326, 6.244822, 2.145452], [-2.70376, 4.686262, 4.270584], [-2.69981, 6.244297, 6.397283], [-2.70376, 4.686262, 8.523982], [-2.703326, 6.244822, 10.649114], [-4.033171, 6.971399, 0.004883], [-4.024081, 8.571674, 2.203256], [-4.053409, 7.015477, 4.280232], [-4.053608, 8.588721, 6.397283], [-4.053409, 7.015477, 8.514334], [-4.024081, 8.571674, 10.59131], [2.764652, 0.013791, 0.004883], [2.704287, 1.564672, 2.1396], [2.716361, 0.009279, 4.280232], [2.706125, 1.565733, 6.397283], [2.716361, 0.009279, 8.514334], [2.704287, 1.564672, 10.654966], [1.391368, 2.392391, 0.004883], [1.355679, 3.907359, 2.145452], [1.363314, 2.352826, 4.280232], [1.354376, 3.910667, 6.397283], [1.363314, 2.352826, 8.514334], [1.355679, 3.907359, 10.649114], [0.000944, 4.676825, 0.004883], [0.000944, 6.247824, 2.13411], [0.000944, 4.688842, 4.264822], [0.000944, 6.247824, 6.397283], [0.000944, 4.688842, 8.529744], [0.000944, 6.247824, 10.660456], [-1.359581, 7.033324, 0.004883], [-1.348591, 8.591292, 2.145452], [-1.349174, 7.027316, 4.264822], [-1.346378, 8.58851, 6.397283], [-1.349174, 7.027316, 8.529744], [-1.348591, 8.591292, 10.649114], [5.408344, -0.003732, 0.004883], [5.408344, 1.564736, 2.138], [5.408344, 0.005056, 4.270584], [5.408344, 1.566904, 6.397283], [5.408344, 0.005056, 8.523982], [5.408344, 1.564736, 10.656566], [4.051145, 2.342281, 0.004883], [4.05637, 3.906423, 2.138], [4.054038, 2.343951, 4.264685], [4.058249, 3.905338, 6.397283], [4.054038, 2.343951, 8.529881], [4.05637, 3.906423, 10.656566], [2.698038, 4.690656, 0.004883], [2.705214, 6.244822, 2.145452], [2.705649, 4.686262, 4.270584], [2.701698, 6.244297, 6.397283], [2.705649, 4.686262, 8.523982], [2.705214, 6.244822, 10.649114], [1.361469, 7.033324, 0.004883], [1.350479, 8.591292, 2.145452], [1.351063, 7.027316, 4.264822], [1.348266, 8.58851, 6.397283], [1.351063, 7.027316, 8.529744], [1.350479, 8.591292, 10.649114], [8.052036, 0.013791, 0.004883], [8.112401, 1.564672, 2.1396], [8.100327, 0.009279, 4.280232], [8.110564, 1.565733, 6.397283], [8.100327, 0.009279, 8.514334], [8.112401, 1.564672, 10.654966], [6.765543, 2.342281, 0.004883], [6.760318, 3.906423, 2.138], [6.762651, 2.343951, 4.264685], [6.75844, 3.905338, 6.397283], [6.762651, 2.343951, 8.529881], [6.760318, 3.906423, 10.656566], [5.408344, 4.693019, 0.004883], [5.408344, 6.248236, 2.1396], [5.408344, 4.689679, 4.264685], [5.408344, 6.246115, 6.397283], [5.408344, 4.689679, 8.529881], [5.408344, 6.248236, 10.654966], [4.035059, 6.971399, 0.004883], [4.025969, 8.571674, 2.203256], [4.055297, 7.015477, 4.280232], [4.055496, 8.588721, 6.397283], [4.055297, 7.015477, 8.514334], [4.025969, 8.571674, 10.59131]]}}, {"cell": "close-packed stack, pure, with no fault", "k_mesh": [17, 17, 6], "energy_eV": -141376.86864928063, "stress_GPa": [[-0.0061, -0.0, -0.0], [-0.0, -0.0061, 0.0], [-0.0, 0.0, -0.0593]], "total_site_moment_bohr_magnetons": 0.0, "start_made_by": "the ideal lattice", "start_angstrom": {"symbols": ["Ru", "Ru", "Ru", "Ru", "Ru", "Ru", "Ru", "Ru", "Ru", "Ru", "Ru", "Ru", "Ru", "Ru", "Ru", "Ru", "Ru", "Ru", "Ru", "Ru", "Ru", "Ru", "Ru", "Ru"], "cell": [[5.408, 0.0, 0.0], [2.704, 4.683465, 0.0], [0.0, 0.0, 12.786]], "positions": [[0.0, 0.0, 0.0], [6.76, 3.902888, 2.131], [1.352, 2.341733, 0.0], [5.408, 1.561155, 2.131], [2.704, 0.0, 0.0], [4.056, 3.902888, 2.131], [4.056, 2.341733, 0.0], [2.704, 1.561155, 2.131], [0.0, 0.0, 4.262], [6.76, 3.902888, 6.393], [1.352, 2.341733, 4.262], [5.408, 1.561155, 6.393], [2.704, 0.0, 4.262], [4.056, 3.902888, 6.393], [4.056, 2.341733, 4.262], [2.704, 1.561155, 6.393], [0.0, 0.0, 8.524], [6.76, 3.902888, 10.655], [1.352, 2.341733, 8.524], [5.408, 1.561155, 10.655], [2.704, 0.0, 8.524], [4.056, 3.902888, 10.655], [4.056, 2.341733, 8.524], [2.704, 1.561155, 10.655]]}, "relaxed_by_dft_angstrom": {"symbols": ["Ru", "Ru", "Ru", "Ru", "Ru", "Ru", "Ru", "Ru", "Ru", "Ru", "Ru", "Ru", "Ru", "Ru", "Ru", "Ru", "Ru", "Ru", "Ru", "Ru", "Ru", "Ru", "Ru", "Ru"], "cell": [[5.408, 0.0, 0.0], [2.704, 4.683465, 0.0], [0.0, 0.0, 12.786]], "positions": [[-0.0, 0.0, -0.0], [6.76, 3.902888, 2.131], [1.352, 2.341733, -0.0], [5.408, 1.561155, 2.131], [2.704, 0.0, -0.0], [4.056, 3.902888, 2.131], [4.056, 2.341733, -0.0], [2.704, 1.561155, 2.131], [-0.0, 0.0, 4.262], [6.76, 3.902888, 6.393], [1.352, 2.341733, 4.262], [5.408, 1.561155, 6.393], [2.704, 0.0, 4.262], [4.056, 3.902888, 6.393], [4.056, 2.341733, 4.262], [2.704, 1.561155, 6.393], [-0.0, 0.0, 8.524], [6.76, 3.902888, 10.655], [1.352, 2.341733, 8.524], [5.408, 1.561155, 10.655], [2.704, 0.0, 8.524], [4.056, 3.902888, 10.655], [4.056, 2.341733, 8.524], [2.704, 1.561155, 10.655]]}}, {"cell": "close-packed stack, pure, with a fault", "k_mesh": [17, 17, 6], "energy_eV": -141375.7587891387, "stress_GPa": [[0.8181, -0.0008, 0.0001], [-0.0008, 0.8171, -0.0001], [0.0001, -0.0001, -4.6224]], "total_site_moment_bohr_magnetons": 0.0, "start_made_by": "the ideal lattice", "start_angstrom": {"symbols": ["Ru", "Ru", "Ru", "Ru", "Ru", "Ru", "Ru", "Ru", "Ru", "Ru", "Ru", "Ru", "Ru", "Ru", "Ru", "Ru", "Ru", "Ru", "Ru", "Ru", "Ru", "Ru", "Ru", "Ru"], "cell": [[5.408, 0.0, 0.0], [2.704, 4.683465, 0.0], [-1.352, 0.780578, 12.786]], "positions": [[0.0, 0.0, 0.0], [6.76, 3.902888, 2.131], [1.352, 2.341733, 0.0], [5.408, 1.561155, 2.131], [2.704, 0.0, 0.0], [4.056, 3.902888, 2.131], [4.056, 2.341733, 0.0], [2.704, 1.561155, 2.131], [2.704, 4.683465, 4.262], [1.352, 3.902888, 6.393], [1.352, 2.341733, 4.262], [0.0, 1.561155, 6.393], [5.408, 4.683465, 4.262], [4.056, 3.902888, 6.393], [4.056, 2.341733, 4.262], [2.704, 1.561155, 6.393], [2.704, 4.683465, 8.524], [1.352, 3.902888, 10.655], [1.352, 2.341733, 8.524], [0.0, 1.561155, 10.655], [5.408, 4.683465, 8.524], [4.056, 3.902888, 10.655], [4.056, 2.341733, 8.524], [2.704, 1.561155, 10.655]]}, "relaxed_by_dft_angstrom": {"symbols": ["Ru", "Ru", "Ru", "Ru", "Ru", "Ru", "Ru", "Ru", "Ru", "Ru", "Ru", "Ru", "Ru", "Ru", "Ru", "Ru", "Ru", "Ru", "Ru", "Ru", "Ru", "Ru", "Ru", "Ru"], "cell": [[5.408, 0.0, 0.0], [2.704, 4.683465, 0.0], [-1.352, 0.780578, 12.786]], "positions": [[3.4e-05, -2e-05, 0.042559], [6.760016, 3.902878, 2.158645], [1.352034, 2.341713, 0.042559], [5.408016, 1.561146, 2.158645], [2.704034, -2e-05, 0.042559], [4.056016, 3.902878, 2.158645], [4.056034, 2.341713, 0.042559], [2.704016, 1.561146, 2.158645], [2.704011, 4.683459, 4.260442], [1.351989, 3.902894, 6.394558], [1.352011, 2.341726, 4.260442], [-1.1e-05, 1.561162, 6.394558], [5.408011, 4.683459, 4.260442], [4.055989, 3.902894, 6.394558], [4.056011, 2.341726, 4.260442], [2.703989, 1.561162, 6.394558], [2.703984, 4.683475, 8.496355], [1.351966, 3.902908, 10.612441], [1.351984, 2.341742, 8.496355], [-3.4e-05, 1.561175, 10.612441], [5.407984, 4.683475, 8.496355], [4.055966, 3.902908, 10.612441], [4.055984, 2.341742, 8.496355], [2.703966, 1.561175, 10.612441]]}}, {"cell": "close-packed stack, one Sn, with no fault", "k_mesh": [17, 17, 6], "energy_eV": -141523.79256770643, "stress_GPa": [[0.2619, -0.0, -0.0], [-0.0, 0.2619, -0.0], [-0.0, -0.0, -1.3302]], "total_site_moment_bohr_magnetons": 0.0, "start_made_by": "the ideal lattice", "start_angstrom": {"symbols": ["Sn", "Ru", "Ru", "Ru", "Ru", "Ru", "Ru", "Ru", "Ru", "Ru", "Ru", "Ru", "Ru", "Ru", "Ru", "Ru", "Ru", "Ru", "Ru", "Ru", "Ru", "Ru", "Ru", "Ru"], "cell": [[5.44, 0.0, 0.0], [2.72, 4.711178, 0.0], [0.0, 0.0, 12.864]], "positions": [[0.0, 0.0, 0.0], [6.8, 3.925982, 2.144], [1.36, 2.355589, 0.0], [5.44, 1.570393, 2.144], [2.72, 0.0, 0.0], [4.08, 3.925982, 2.144], [4.08, 2.355589, 0.0], [2.72, 1.570393, 2.144], [0.0, 0.0, 4.288], [6.8, 3.925982, 6.432], [1.36, 2.355589, 4.288], [5.44, 1.570393, 6.432], [2.72, 0.0, 4.288], [4.08, 3.925982, 6.432], [4.08, 2.355589, 4.288], [2.72, 1.570393, 6.432], [0.0, 0.0, 8.576], [6.8, 3.925982, 10.72], [1.36, 2.355589, 8.576], [5.44, 1.570393, 10.72], [2.72, 0.0, 8.576], [4.08, 3.925982, 10.72], [4.08, 2.355589, 8.576], [2.72, 1.570393, 10.72]]}, "relaxed_by_dft_angstrom": {"symbols": ["Sn", "Ru", "Ru", "Ru", "Ru", "Ru", "Ru", "Ru", "Ru", "Ru", "Ru", "Ru", "Ru", "Ru", "Ru", "Ru", "Ru", "Ru", "Ru", "Ru", "Ru", "Ru", "Ru", "Ru"], "cell": [[5.44, 0.0, 0.0], [2.72, 4.711178, 0.0], [0.0, 0.0, 12.864]], "positions": [[-0.0, 0.0, -0.0], [6.776034, 3.912145, 2.226578], [1.37668, 2.345959, -0.0], [5.44, 1.598066, 2.226578], [2.72, 0.019261, -0.0], [4.103966, 3.912145, 2.226578], [4.06332, 2.345959, -0.0], [2.72, 1.570393, 2.145026], [-0.0, 0.0, 4.302685], [6.8028, 3.927598, 6.432], [1.373735, 2.34766, 4.31335], [5.44, 1.56716, 6.432], [2.72, 0.015859, 4.31335], [4.0772, 3.927598, 6.432], [4.066265, 2.34766, 4.31335], [2.72, 1.570393, 6.432], [-0.0, 0.0, 8.561315], [6.776034, 3.912145, 10.637422], [1.373735, 2.34766, 8.55065], [5.44, 1.598066, 10.637422], [2.72, 0.015859, 8.55065], [4.103966, 3.912145, 10.637422], [4.066265, 2.34766, 8.55065], [2.72, 1.570393, 10.718974]]}}, {"cell": "close-packed stack, one Sn in layer 1 from a fault", "k_mesh": [17, 17, 6], "energy_eV": -141523.25214926805, "stress_GPa": [[0.6341, -0.005, 0.0046], [-0.005, 0.6283, -0.0026], [0.0046, -0.0026, -4.5747]], "total_site_moment_bohr_magnetons": 0.0, "start_made_by": "the ideal lattice", "start_angstrom": {"symbols": ["Sn", "Ru", "Ru", "Ru", "Ru", "Ru", "Ru", "Ru", "Ru", "Ru", "Ru", "Ru", "Ru", "Ru", "Ru", "Ru", "Ru", "Ru", "Ru", "Ru", "Ru", "Ru", "Ru", "Ru"], "cell": [[5.44, 0.0, 0.0], [2.72, 4.711178, 0.0], [-1.36, 0.785196, 12.864]], "positions": [[0.0, 0.0, 0.0], [6.8, 3.925982, 2.144], [1.36, 2.355589, 0.0], [5.44, 1.570393, 2.144], [2.72, 0.0, 0.0], [4.08, 3.925982, 2.144], [4.08, 2.355589, 0.0], [2.72, 1.570393, 2.144], [2.72, 4.711178, 4.288], [1.36, 3.925982, 6.432], [1.36, 2.355589, 4.288], [0.0, 1.570393, 6.432], [5.44, 4.711178, 4.288], [4.08, 3.925982, 6.432], [4.08, 2.355589, 4.288], [2.72, 1.570393, 6.432], [2.72, 4.711178, 8.576], [1.36, 3.925982, 10.72], [1.36, 2.355589, 8.576], [0.0, 1.570393, 10.72], [5.44, 4.711178, 8.576], [4.08, 3.925982, 10.72], [4.08, 2.355589, 8.576], [2.72, 1.570393, 10.72]]}, "relaxed_by_dft_angstrom": {"symbols": ["Sn", "Ru", "Ru", "Ru", "Ru", "Ru", "Ru", "Ru", "Ru", "Ru", "Ru", "Ru", "Ru", "Ru", "Ru", "Ru", "Ru", "Ru", "Ru", "Ru", "Ru", "Ru", "Ru", "Ru"], "cell": [[5.44, 0.0, 0.0], [2.72, 4.711178, 0.0], [-1.36, 0.785196, 12.864]], "positions": [[-0.002119, 0.001224, -0.033164], [6.790845, 3.921158, 2.24252], [1.343031, 2.365386, 0.047559], [5.4396, 1.580734, 2.24252], [2.718106, -0.022559, 0.046757], [4.08926, 3.920636, 2.243685], [4.09859, 2.368509, 0.046757], [2.721113, 1.56975, 2.160737], [2.721337, 4.710406, 4.308781], [1.360701, 3.931124, 6.436758], [1.367822, 2.351073, 4.320623], [-0.004103, 1.567214, 6.436758], [5.439068, 4.719147, 4.312405], [4.080687, 3.925585, 6.4476], [4.072633, 2.352412, 4.312405], [2.725141, 1.567425, 6.411899], [2.723263, 4.709294, 8.524812], [1.355646, 3.85539, 10.610152], [1.35991, 2.355641, 8.531938], [0.058957, 1.60946, 10.610152], [5.437343, 4.711798, 8.536673], [4.087439, 3.921687, 10.69997], [4.078134, 2.35758, 8.536673], [2.657596, 1.606422, 10.605028]]}}, {"cell": "close-packed stack, one Sn in layer 2 from a fault", "k_mesh": [17, 17, 6], "energy_eV": -141522.97641601547, "stress_GPa": [[0.8626, -0.0928, -0.0688], [-0.0928, 0.7555, 0.0397], [-0.0688, 0.0397, -5.1493]], "total_site_moment_bohr_magnetons": 0.0, "start_made_by": "the ideal lattice", "start_angstrom": {"symbols": ["Ru", "Sn", "Ru", "Ru", "Ru", "Ru", "Ru", "Ru", "Ru", "Ru", "Ru", "Ru", "Ru", "Ru", "Ru", "Ru", "Ru", "Ru", "Ru", "Ru", "Ru", "Ru", "Ru", "Ru"], "cell": [[5.44, 0.0, 0.0], [2.72, 4.711178, 0.0], [-1.36, 0.785196, 12.864]], "positions": [[0.0, 0.0, 0.0], [6.8, 3.925982, 2.144], [1.36, 2.355589, 0.0], [5.44, 1.570393, 2.144], [2.72, 0.0, 0.0], [4.08, 3.925982, 2.144], [4.08, 2.355589, 0.0], [2.72, 1.570393, 2.144], [2.72, 4.711178, 4.288], [1.36, 3.925982, 6.432], [1.36, 2.355589, 4.288], [0.0, 1.570393, 6.432], [5.44, 4.711178, 4.288], [4.08, 3.925982, 6.432], [4.08, 2.355589, 4.288], [2.72, 1.570393, 6.432], [2.72, 4.711178, 8.576], [1.36, 3.925982, 10.72], [1.36, 2.355589, 8.576], [0.0, 1.570393, 10.72], [5.44, 4.711178, 8.576], [4.08, 3.925982, 10.72], [4.08, 2.355589, 8.576], [2.72, 1.570393, 10.72]]}, "relaxed_by_dft_angstrom": {"symbols": ["Ru", "Sn", "Ru", "Ru", "Ru", "Ru", "Ru", "Ru", "Ru", "Ru", "Ru", "Ru", "Ru", "Ru", "Ru", "Ru", "Ru", "Ru", "Ru", "Ru", "Ru", "Ru", "Ru", "Ru"], "cell": [[5.44, 0.0, 0.0], [2.72, 4.711178, 0.0], [-1.36, 0.785196, 12.864]], "positions": [[0.05982, 0.045075, -0.053647], [6.800698, 3.925579, 2.132247], [1.350874, 2.281246, -0.053647], [5.419351, 1.582315, 2.175458], [2.65181, 0.03937, -0.053836], [4.080905, 3.900504, 2.176202], [4.086269, 2.35197, 0.054483], [2.742517, 1.582348, 2.176202], [2.742532, 4.723386, 4.364508], [1.362208, 3.924707, 6.426437], [1.360694, 2.329972, 4.364508], [-0.011126, 1.576817, 6.465656], [5.419995, 4.722728, 4.372217], [4.0816, 3.91169, 6.458805], [4.082114, 2.354369, 4.304976], [2.733177, 1.576153, 6.458805], [2.716768, 4.706306, 8.540317], [1.33521, 3.940294, 10.650861], [1.362603, 2.360824, 8.540317], [0.010019, 1.564608, 10.705537], [5.441158, 4.710509, 8.55551], [4.10395, 3.950744, 10.673486], [4.076324, 2.357711, 8.531111], [2.710531, 1.53727, 10.673486]]}}, {"cell": "close-packed stack, one Sn in layer 3 from a fault", "k_mesh": [17, 17, 6], "energy_eV": -141522.6333572238, "stress_GPa": [[1.0845, -0.0039, 0.0555], [-0.0039, 1.08, -0.0321], [0.0555, -0.0321, -5.9766]], "total_site_moment_bohr_magnetons": 0.0, "start_made_by": "the ideal lattice", "start_angstrom": {"symbols": ["Ru", "Ru", "Ru", "Ru", "Ru", "Ru", "Ru", "Ru", "Sn", "Ru", "Ru", "Ru", "Ru", "Ru", "Ru", "Ru", "Ru", "Ru", "Ru", "Ru", "Ru", "Ru", "Ru", "Ru"], "cell": [[5.44, 0.0, 0.0], [2.72, 4.711178, 0.0], [-1.36, 0.785196, 12.864]], "positions": [[0.0, 0.0, 0.0], [6.8, 3.925982, 2.144], [1.36, 2.355589, 0.0], [5.44, 1.570393, 2.144], [2.72, 0.0, 0.0], [4.08, 3.925982, 2.144], [4.08, 2.355589, 0.0], [2.72, 1.570393, 2.144], [2.72, 4.711178, 4.288], [1.36, 3.925982, 6.432], [1.36, 2.355589, 4.288], [0.0, 1.570393, 6.432], [5.44, 4.711178, 4.288], [4.08, 3.925982, 6.432], [4.08, 2.355589, 4.288], [2.72, 1.570393, 6.432], [2.72, 4.711178, 8.576], [1.36, 3.925982, 10.72], [1.36, 2.355589, 8.576], [0.0, 1.570393, 10.72], [5.44, 4.711178, 8.576], [4.08, 3.925982, 10.72], [4.08, 2.355589, 8.576], [2.72, 1.570393, 10.72]]}, "relaxed_by_dft_angstrom": {"symbols": ["Ru", "Ru", "Ru", "Ru", "Ru", "Ru", "Ru", "Ru", "Sn", "Ru", "Ru", "Ru", "Ru", "Ru", "Ru", "Ru", "Ru", "Ru", "Ru", "Ru", "Ru", "Ru", "Ru", "Ru"], "cell": [[5.44, 0.0, 0.0], [2.72, 4.711178, 0.0], [-1.36, 0.785196, 12.864]], "positions": [[0.012295, -0.007098, 0.045587], [6.783576, 3.917916, 2.097473], [1.342796, 2.365522, 0.009077], [5.438774, 1.58865, 2.097473], [2.707966, -0.022109, 0.012931], [4.097779, 3.915717, 2.097475], [4.09313, 2.377066, 0.012931], [2.720448, 1.570134, 2.16935], [2.719404, 4.711522, 4.306948], [1.335279, 3.913875, 6.512037], [1.375777, 2.346481, 4.281917], [-0.001876, 1.597855, 6.512037], [5.439214, 4.729857, 4.281798], [4.104052, 3.912095, 6.514816], [4.063431, 2.34693, 4.281798], [2.721224, 1.569686, 6.435011], [2.718703, 4.711927, 8.560647], [1.346758, 3.892076, 10.675392], [1.373842, 2.347598, 8.570878], [0.022743, 1.598814, 10.675392], [5.441716, 4.727509, 8.570778], [4.096966, 3.916187, 10.688606], [4.066715, 2.345938, 8.570778], [2.69929, 1.582349, 10.658871]]}}], "run_times": ["r²SCAN lattice constants in the DFT code (2 atoms): 54 s on 16 vCPUs (Intel Xeon).", "r²SCAN equation of state in the DFT code (2 atoms): 19 s on 16 vCPUs (AMD EPYC).", "vibrations with the learned potential PET-OMat (96 atoms): 56 s on 16 vCPUs (AMD EPYC).", "search for sites, and vibrations, with the learned potential PET-OMat (96 atoms): 123 s on 16 vCPUs (AMD EPYC).", "r²SCAN relaxation, 4 runs (24 to 96 atoms): 39 to 322 s each on 16 vCPUs (Intel Xeon).", "r²SCAN relaxation, 4 runs (24 atoms): 171 to 1,158 s each on 60 vCPUs (AMD EPYC).", "search for states of lower symmetry with the learned potential PET-OMat (24 atoms): 18 s on 16 vCPUs (AMD EPYC)."]}